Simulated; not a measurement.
{"property": "hyperfine couplings of a paramagnetic defect, as ESR and ENDOR would see them", "host": "monoclinic HfO₂", "formula": "HfO2", "defect": "Si on a site of Hf next to Y on a site of Hf", "symbol": "Si_Hf–Y_Hf", "charge": 0, "spin_S": "1/2", "method": "Every coupling is calculated by DFT, and not measured, in the plane-wave PAW program VASP 6.6.1 (a patched build), with the tensors as in Szász, Hornos, Marsman and Gali (Phys. Rev. B 88, 075202). Each is under its method's name: the screened hybrid HSE06; DD-PBE0, an unscreened hybrid with a share of 1/ε∞ = 0.22 of exact exchange (with ε∞ from r²SCAN in our DFT code); the meta-GGA r²SCAN; or the GGA PBEsol. With less exact exchange a trapped carrier tends to spread further. The cell has 144 sites, on r²SCAN's lattice from our DFT code, with the Γ point alone, a cutoff of 400 eV and the PAW files Hf_sv, O, Si_GW and Y_sv. The starting structure and the spin came from an earlier search over sites, shapes and spins, in r²SCAN and HSE06 in our DFT code. HSE06 relaxed it at that spin, aiming at forces under 0.05 eV/Å. Each method was then made self-consistent at that one structure and spin, from HSE06's orbitals. The contact term includes VASP's perturbative term for the core's polarisation at O, which VASP finds with a GGA's potential in every method. It leaves out the frozen core's polarisation at Hf, Si and Y. No quadrupole coupling is given for Hf, as the field gradient there depends too much on the PAW file or on spin–orbit coupling. The calculation is scalar-relativistic, with no spin–orbit coupling, and so has no g shift and no orbital term. It has no vibrations either. Nuclear spins, moments and abundances are from EasySpin's table, after Stone (IAEA INDC(NDS)-0658 and 0650).", "lab_check": "For nuclei other than transition-metal guests' own, the method passed its check against 73 measured couplings of 45 centres: HSE06's median error in a coupling's size was 7%, with 65 within 30%. DD-PBE0's was 7%, r²SCAN's 10% and PBEsol's 19%. HSE06's median error in 16 measured quadrupole couplings' sizes was 8%, and 58 of 71 centres had the point group of their source's model. Signs weren't checked, and many of the measured values were read from abstracts or from others' tables. Another 8 measured centres have no finished calculation.", "known_error": "In tests in HSE06 on a few centres, the largest coupling of the atom with the most spin changed by up to 7% in a cell twice as large (5 centres, in SiC, AlN, Si₃N₄ and HfO₂), by up to 3% with a higher cutoff and finer grids (9 centres), and by under 1% when relaxed further (10). In the first two of those tests, weaker couplings changed by up to 11% and 6%. All of those were at the Γ point. For five more centres in smaller cells of InGaZnO₄, In₂O₃ and ZnO, three of them at a mean-value point, the higher cutoff and finer grids changed none by over 4%. In narrower gaps the spin reaches further, and the errors are larger: for Se⁺ in Si, in PBEsol, 512 sites on a mesh changed the nearest Si's coupling by about 20%, and a weaker one by over a factor of two. Each PAW file was tested on a few small radicals or free ions, against all-electron X2C in PySCF in the same functional, with the coupling's operator by our own code. Each isotope below has VASP's error in a for the worst test with s-like spin, and for the worst with pure p or d spin, whose a comes from polarisation alone, where there was such a test. Those errors are percentages of the all-electron HSE06 value, and a positive one lies on the side away from zero. With p or d spin, much of r²SCAN's and PBEsol's difference from HSE06 in a is this error in the core's treatment, so b and the atoms' spins compare the functionals more fairly. The field gradients weren't tested in that way. Quadrupole couplings of B, Zn, Ga, Ge and In may be somewhat off. Searching 61 defects again, with three times the random moves, found a lower state at 7 of their 183 stable charges (4%).", "definitions": "Couplings are for H = S·A·I, with the state's whole spin S, and include the sign of the isotope's magnetic moment. The isotropic part a is the contact term. The axial part b is half of the dipolar principal value of largest size, so an axial tensor has a + 2b along its axis and a − b across it. At g = 2, 28.0 MHz splits a line by 1 mT. Vzz is the electric field gradient's principal value of largest size, and η is |Vxx − Vyy|/|Vzz|. In the methods other than HSE06, b and Vzz are from the principal values whose axes lie nearest to HSE06's. An atom's spin is the net spin, in electrons, of all the space that is nearer to it than to any other atom, so a vacancy's is shared among its neighbours. The parts by angular momentum are those within its PAW sphere, which misses much of a diffuse orbital and can take in some of a neighbour's. Places are in Å from the defect's middle. They and the axes are in the Cartesian frame of the primitive cell below. A small v is a vacancy.", "notes": ["The search met a lower state, at this charge or another, in which the host had rearranged further or another defect had formed. That state wasn't taken as a start."], "structure_in_HSE06": {"in_words": "One Y lies on a 7-fold site of Hf, with 7 O at 2.14 to 2.77 Å. One Si lies 0.45 Å from a 7-fold site of Hf, with 5 O at 1.67 to 1.84 Å. Those two atoms are 3.99 Å apart.", "atoms_as_element_x_y_z_spin": ["Y 1.34 -1.45 -0.29 0.00", "Si -1.34 1.45 0.29 0.00", "O 0.15 2.20 0.37 0.01", "O -0.99 0.01 -0.63 0.46", "O -2.43 2.49 1.26 0.00", "O -0.84 0.53 1.79 0.02", "O -2.11 2.33 -1.13 0.00", "O 0.16 -3.08 0.44 0.00", "O 2.07 0.06 1.15 0.00", "O 0.54 -2.14 -2.24 0.00", "O 2.97 -2.65 -1.35 0.00", "O 2.52 0.11 -1.55 0.00", "O 2.54 -2.58 1.35 0.00", "O -3.23 -0.11 1.16 0.00", "O -2.82 -0.15 -1.70 0.50"]}, "spin_on_all_atoms_by_element": {"HSE06": {"Hf": -0.02, "O": 1.02, "Si": 0.0, "Y": 0.0}, "DD-PBE0": {"Hf": -0.02, "O": 1.02, "Si": 0.0, "Y": 0.0}, "r²SCAN": {"Hf": -0.02, "O": 1.02, "Si": -0.01, "Y": 0.0}, "PBEsol": {"Hf": -0.01, "O": 1.01, "Si": 0.0, "Y": 0.01}}, "isotopes": {"²⁹Si": {"I": "1/2", "γ/2π_MHz/T": -8.465, "natural_abundance_percent": 4.6832, "tests_on_radicals": {"with s-like spin": {"all_electron_a_in_HSE06_MHz": -416, "VASP's_error_percent": {"HSE06": 1, "r²SCAN": -5, "PBEsol": 2}}, "with pure p spin": {"all_electron_a_in_HSE06_MHz": -145, "VASP's_error_percent": {"HSE06": 3, "r²SCAN": -15, "PBEsol": 8}}, "VASP's_error_in_b_in_HSE06_percent": -1}}, "⁸⁹Y": {"I": "1/2", "γ/2π_MHz/T": -2.095, "natural_abundance_percent": 100.0, "tests_on_radicals": {"with pure d spin": "none", "with s-like spin": {"all_electron_a_in_HSE06_MHz": -782, "VASP's_error_percent": {"HSE06": 3, "r²SCAN": 4, "PBEsol": 3}}, "VASP's_error_in_b_in_HSE06_percent": 8}}, "¹⁷O": {"I": "5/2", "γ/2π_MHz/T": -5.774, "Q_barn": -0.0256, "natural_abundance_percent": 0.038, "tests_on_radicals": {"with s-like spin": {"all_electron_a_in_HSE06_MHz": -275, "VASP's_error_percent": {"HSE06": 3, "r²SCAN": 15, "PBEsol": 6}}, "with pure p spin": {"all_electron_a_in_HSE06_MHz": -58.8, "VASP's_error_percent": {"HSE06": 5, "r²SCAN": 69, "PBEsol": 19}}, "VASP's_error_in_b_in_HSE06_percent": 2}}, "¹⁷⁷Hf": {"I": "7/2", "γ/2π_MHz/T": 1.728, "Q_barn": 3.37, "natural_abundance_percent": 18.6, "tests_on_radicals": {"with pure d spin": "none", "with s-like spin": {"all_electron_a_in_HSE06_MHz": 511, "VASP's_error_percent": {"HSE06": 10, "r²SCAN": 10, "PBEsol": 12}}, "VASP's_error_in_b_in_HSE06_percent": -7}}}, "about_the_shells": "No symmetry was imposed on the runs. The approximate point group has those of the crystal's operations that keep the nearby atoms within 0.07 Å (0.2 Å in a flexible network, if its bonds match), and the main spins and their couplings within 15%, in HSE06 or on a mesh if one was run. Spins and tensors are averaged over it, since the supercell and its k-point often have less symmetry than the defect. Where they split like nuclei by more than that, the group found is too low. A shell is the nuclei of one element that lie about as far from the defect's middle and whose principal values match within about 5% of the largest, by symmetry or by chance. Its values are their mean, and its place, neighbours and axis are those of one of them. Only the defect's own atoms, those with the most spin and the most strongly coupled are given, and none that lies nearly as close to the defect's image in the next cell. The values are for one frozen structure, whose spin can be gathered on fewer atoms than ESR finds. A real centre that hops or tunnels between like distortions shows their average, and one on another of the host's sites may differ.", "approximate_point_group": "C1", "shells": [{"nucleus": "²⁹Si", "count": 1, "role": "the defect's own", "place_Å": "-1.34 1.45 0.29", "from_the_nearest_atom_with_the_most_spin_Å": 2.95, "neighbours": "5 O at 1.67 to 1.84 Å", "spin_on_each_atom": {"HSE06": -0.004, "DD-PBE0": -0.004, "r²SCAN": -0.005, "PBEsol": -0.002}, "spin_in_its_sphere_in_HSE06": {"s": -0.002, "p": -0.004}, "isotropic_a_MHz": {"HSE06": 17.7, "DD-PBE0": 17.2, "r²SCAN": 18.3, "PBEsol": 15.6}, "axial_b_MHz": {"HSE06": -0.37, "DD-PBE0": -0.38, "r²SCAN": -0.27, "PBEsol": -0.37}, "principal_values_in_HSE06_MHz": [18.3, 17.8, 17.0], "axis_of_b_in_HSE06": "-0.22 0.74 0.63"}, {"nucleus": "⁸⁹Y", "count": 1, "role": "the defect's own", "place_Å": "1.34 -1.45 -0.29", "from_the_nearest_atom_with_the_most_spin_Å": 4.58, "neighbours": "7 O at 2.14 to 2.77 Å", "spin_on_each_atom": {"HSE06": 0.003, "DD-PBE0": 0.003, "r²SCAN": 0.004, "PBEsol": 0.005}, "spin_in_its_sphere_in_HSE06": {"p": 0.003}, "isotropic_a_MHz": {"HSE06": -2.76, "DD-PBE0": -2.84, "r²SCAN": -3.31, "PBEsol": -3.41}, "axial_b_MHz": {"HSE06": -0.75, "DD-PBE0": -0.76, "r²SCAN": -0.88, "PBEsol": -0.88}, "principal_values_in_HSE06_MHz": [-4.25, -2.04, -1.99], "axis_of_b_in_HSE06": "0.83 -0.55 0.14"}, {"nucleus": "¹⁷O", "count": 1, "role": "the one with the most spin in HSE06", "place_Å": "-2.82 -0.15 -1.70", "neighbours": "3 Hf at 2.12 to 2.16 Å and 1 O at 2.13 Å", "spin_on_each_atom": {"HSE06": 0.5, "DD-PBE0": 0.496, "r²SCAN": 0.482, "PBEsol": 0.45}, "spin_in_its_sphere_in_HSE06": {"s": 0.013, "p": 0.43}, "isotropic_a_MHz": {"HSE06": -76.2, "DD-PBE0": -72.6, "r²SCAN": -97.6, "PBEsol": -51.8}, "core's_part_of_a_in_HSE06_MHz": 70.3, "axial_b_MHz": {"HSE06": -82.2, "DD-PBE0": -81.5, "r²SCAN": -79.3, "PBEsol": -71.7}, "principal_values_in_HSE06_MHz": [-240, 6.23, 5.79], "axis_of_b_in_HSE06": "0.77 0.26 0.59", "quadrupole_coupling_eQVzz/h_MHz": {"HSE06": -7.08, "DD-PBE0": -7.02, "r²SCAN": -6.64, "PBEsol": -5.91}, "η_in_HSE06": 0.2}, {"nucleus": "¹⁷O", "count": 1, "place_Å": "-0.99 0.01 -0.63", "from_the_nearest_atom_with_the_most_spin_Å": 2.13, "neighbours": "1 Si at 1.74 Å, 1 Hf at 2.24 Å and 1 Y at 2.77 Å", "spin_on_each_atom": {"HSE06": 0.464, "DD-PBE0": 0.461, "r²SCAN": 0.447, "PBEsol": 0.425}, "spin_in_its_sphere_in_HSE06": {"s": 0.012, "p": 0.396}, "isotropic_a_MHz": {"HSE06": -68.6, "DD-PBE0": -65.2, "r²SCAN": -87.5, "PBEsol": -45.4}, "core's_part_of_a_in_HSE06_MHz": 64.7, "axial_b_MHz": {"HSE06": -75.7, "DD-PBE0": -75.1, "r²SCAN": -72.7, "PBEsol": -66.8}, "principal_values_in_HSE06_MHz": [-220, 7.31, 6.91], "axis_of_b_in_HSE06": "0.87 0.05 0.49", "quadrupole_coupling_eQVzz/h_MHz": {"HSE06": 8.19, "DD-PBE0": 8.13, "r²SCAN": 7.76, "PBEsol": 7.38}, "η_in_HSE06": 0.54}, {"nucleus": "¹⁷⁷Hf", "count": 1, "place_Å": "-1.14 -1.08 -2.58", "from_the_nearest_atom_with_the_most_spin_Å": 2.12, "neighbours": "7 O at 2.01 to 2.27 Å", "spin_on_each_atom": {"HSE06": -0.015, "DD-PBE0": -0.015, "r²SCAN": -0.013, "PBEsol": -0.01}, "spin_in_its_sphere_in_HSE06": {"s": -0.001, "p": -0.001, "d": -0.014}, "isotropic_a_MHz": {"HSE06": -22.1, "DD-PBE0": -21.2, "r²SCAN": -19.2, "PBEsol": -15.0}, "axial_b_MHz": {"HSE06": 0.81, "DD-PBE0": 0.78, "r²SCAN": 0.75, "PBEsol": 0.65}, "principal_values_in_HSE06_MHz": [-23.7, -22.2, -20.5]}, {"nucleus": "¹⁷⁷Hf", "count": 1, "place_Å": "-3.29 1.50 -2.94", "from_the_nearest_atom_with_the_most_spin_Å": 2.12, "neighbours": "7 O at 2.02 to 2.32 Å", "spin_on_each_atom": {"HSE06": -0.002, "DD-PBE0": -0.002, "r²SCAN": -0.002, "PBEsol": 0.0}, "spin_in_its_sphere_in_HSE06": {"d": -0.002}, "isotropic_a_MHz": {"HSE06": -9.82, "DD-PBE0": -9.62, "r²SCAN": -11.3, "PBEsol": -9.54}, "axial_b_MHz": {"HSE06": 0.69, "DD-PBE0": 0.69, "r²SCAN": 0.62, "PBEsol": 0.64}, "principal_values_in_HSE06_MHz": [-10.8, -10.2, -8.44], "axis_of_b_in_HSE06": "0.31 0.88 -0.36"}, {"nucleus": "¹⁷⁷Hf", "count": 1, "place_Å": "-3.72 -1.51 -0.28", "from_the_nearest_atom_with_the_most_spin_Å": 2.16, "neighbours": "7 O at 2.05 to 2.23 Å", "spin_on_each_atom": {"HSE06": -0.005, "DD-PBE0": -0.004, "r²SCAN": -0.005, "PBEsol": -0.003}, "spin_in_its_sphere_in_HSE06": {"d": -0.004}, "isotropic_a_MHz": {"HSE06": -9.5, "DD-PBE0": -9.24, "r²SCAN": -9.91, "PBEsol": -8.37}, "axial_b_MHz": {"HSE06": -0.47, "DD-PBE0": -0.46, "r²SCAN": -0.48, "PBEsol": -0.38}, "principal_values_in_HSE06_MHz": [-10.4, -9.13, -8.92], "axis_of_b_in_HSE06": "0.41 0.76 -0.49"}, {"nucleus": "¹⁷O", "count": 1, "place_Å": "-5.01 0.41 -3.22", "from_the_nearest_atom_with_the_most_spin_Å": 2.72, "neighbours": "3 Hf at 2.05 to 2.13 Å", "spin_on_each_atom": {"HSE06": 0.015, "DD-PBE0": 0.016, "r²SCAN": 0.019, "PBEsol": 0.023}, "spin_in_its_sphere_in_HSE06": {"s": 0.001, "p": 0.013}, "isotropic_a_MHz": {"HSE06": -3.71, "DD-PBE0": -3.6, "r²SCAN": -4.7, "PBEsol": -2.68}, "core's_part_of_a_in_HSE06_MHz": 2.2, "axial_b_MHz": {"HSE06": -2.87, "DD-PBE0": -2.94, "r²SCAN": -3.49, "PBEsol": -3.83}, "principal_values_in_HSE06_MHz": [-9.46, -0.89, -0.78], "axis_of_b_in_HSE06": "0.75 -0.43 0.49", "quadrupole_coupling_eQVzz/h_MHz": {"HSE06": -0.73, "DD-PBE0": -0.7, "r²SCAN": -0.56, "PBEsol": -0.5}, "η_in_HSE06": 0.75}], "agreement_between_methods": {"about": "Each is against HSE06. The overlap is 1 − Σ|s − s′|/Σ(|s| + |s′|) over all atoms, and is 1 where their spins are the same. The counts and the mean are over the shells above that have a principal value of 5 MHz or more in HSE06, and the mean is of the changes' sizes, in the principal value whose axis lies nearest to that of HSE06's largest. DD-PBE0 has nearly HSE06's share of exact exchange in this host, so their agreement is little test.", "DD-PBE0": {"overlap_of_the_atoms'_spins": 0.99, "shells_with_the_same_sign_of_a": "7 of 7", "same_strongest_shell": true, "mean_change_in_the_largest_principal_value_percent": 2}, "r²SCAN": {"overlap_of_the_atoms'_spins": 0.97, "shells_with_the_same_sign_of_a": "7 of 7", "same_strongest_shell": true, "mean_change_in_the_largest_principal_value_percent": 10}, "PBEsol": {"overlap_of_the_atoms'_spins": 0.92, "shells_with_the_same_sign_of_a": "7 of 7", "same_strongest_shell": true, "mean_change_in_the_largest_principal_value_percent": 15}}, "host_crystal": {"space_group": "P2_1/c", "primitive_cell_Å": ["5.1136 0.0000 -0.0068", "0.0000 5.1816 0.0000", "-0.8647 0.0000 5.2237"], "supercell_matrix": [[-1, 2, -1], [1, 2, 1], [2, -1, -1]], "nearest_image_Å": 12.4}, "run_times": ["a rough start in PBEsol or PBEsol+U, an HSE06 relaxation, and the couplings in HSE06 and then in the three other methods, in VASP (144 atoms): 7,407 s on 16 vCPUs (AMD EPYC)."]}